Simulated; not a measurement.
{"formula": "Zn4MnSe5", "space_group": "P3m1", "property": "electric field gradients and quadrupole couplings", "method": {"name": "r²SCAN", "program": "dft", "known_error": "In our tests on 74 crystals, none a known magnet or with a U, 83 quadrupole couplings lay typically 10% from the measured ones, but small ones can be far off, and in four salts with nearly degenerate d orbitals Fe's Mössbauer splittings were mostly 1.6 to 3 times too large."}, "notes": ["The gradients are for atoms at rest. Vzz is the tensor's principal value of largest size. A coupling is the size of eQVzz/h, for the isotope's tabulated quadrupole moment Q (Stone, IAEA, INDC(NDS)-0833, 2021). A site's number counts its element's sites in the structure's order.", "The gradients are those of the magnetic state, whose order, uneven filling of the orbitals or slight distortion can give a site a gradient or an asymmetry that the structure's symmetry forbids. Where it makes a site's atoms differ, the largest is given. An NQR line leaves out the hyperfine field of that order, which would split it.", "The remaining notes are on the crystal's structure and ground state.", "A non-collinear magnetic order, of which none was calculated, may be lower.", "r²SCAN can choose the wrong magnetic order, or give one to a crystal that really has none."], "caution": "Some of these results are doubtful; see the notes after them.", "structure": {"cell": {"a": 4.018, "c": 33.198}, "sites": [["Zn", "1a", 0, 0, 0], ["Zn", "1a", 0, 0, 0.1973], ["Zn", "1a", 0, 0, 0.3947], ["Zn", "1a", 0, 0, 0.5921], ["Zn", "1a", 0, 0, 0.7961], ["Zn", "1b", "1/3", "2/3", 0.0986], ["Zn", "1b", "1/3", "2/3", 0.296], ["Zn", "1b", "1/3", "2/3", 0.4935], ["Mn", "1b", "1/3", "2/3", 0.6936], ["Mn", "1b", "1/3", "2/3", 0.8975], ["Se", "1a", 0, 0, 0.1232], ["Se", "1a", 0, 0, 0.3206], ["Se", "1a", 0, 0, 0.518], ["Se", "1a", 0, 0, 0.7221], ["Se", "1a", 0, 0, 0.926], ["Se", "1b", "1/3", "2/3", 0.0245], ["Se", "1b", "1/3", "2/3", 0.2219], ["Se", "1b", "1/3", "2/3", 0.4193], ["Se", "1b", "1/3", "2/3", 0.6172], ["Se", "1b", "1/3", "2/3", 0.8211]], "relaxed_in": "r²SCAN", "starting_structure": "a calculated one from the Alexandria database"}, "values": {"sites": {"Zn1": {"Vzz_1e21_V_per_m2": 0.42, "asymmetry": 0.02, "isotope": "67Zn", "quadrupole_coupling_size_MHz": 1.25, "highest_NQR_line_MHz": 0.374}, "Zn2": {"Vzz_1e21_V_per_m2": 0.057, "asymmetry": 0.04, "isotope": "67Zn", "quadrupole_coupling_size_MHz": 0.169, "highest_NQR_line_MHz": 0.051}, "Zn3": {"Vzz_1e21_V_per_m2": 0.056, "asymmetry": 0.22, "isotope": "67Zn", "quadrupole_coupling_size_MHz": 0.167, "highest_NQR_line_MHz": 0.05}, "Zn4": {"Vzz_1e21_V_per_m2": -0.28, "asymmetry": 0.17, "isotope": "67Zn", "quadrupole_coupling_size_MHz": 0.823, "highest_NQR_line_MHz": 0.245}, "Zn5": {"Vzz_1e21_V_per_m2": 0.141, "asymmetry": 0.05, "isotope": "67Zn", "quadrupole_coupling_size_MHz": 0.417, "highest_NQR_line_MHz": 0.125}, "Zn6": {"Vzz_1e21_V_per_m2": -0.046, "asymmetry": 0.86, "isotope": "67Zn", "quadrupole_coupling_size_MHz": 0.135, "highest_NQR_line_MHz": 0.037}, "Zn7": {"Vzz_1e21_V_per_m2": 0.04, "asymmetry": 0.84, "isotope": "67Zn", "quadrupole_coupling_size_MHz": 0.118, "highest_NQR_line_MHz": 0.032}, "Zn8": {"Vzz_1e21_V_per_m2": 0.047, "asymmetry": 0.31, "isotope": "67Zn", "quadrupole_coupling_size_MHz": 0.138, "highest_NQR_line_MHz": 0.041}, "Mn1": {"Vzz_1e21_V_per_m2": -0.4, "asymmetry": 0.59, "Vzz_axis": "at 37° to its shortest bond (to Se)", "isotope": "55Mn", "quadrupole_coupling_size_MHz": 3.21, "highest_NQR_line_MHz": 0.91}, "Mn2": {"Vzz_1e21_V_per_m2": -0.43, "asymmetry": 0.51, "Vzz_axis": "at 38° to its shortest bond (to Se)", "isotope": "55Mn", "quadrupole_coupling_size_MHz": 3.47, "highest_NQR_line_MHz": 0.994}, "Se1": {"Vzz_1e21_V_per_m2": -0.2, "asymmetry": 0.73}, "Se2": {"Vzz_1e21_V_per_m2": -0.2, "asymmetry": 0.49}, "Se3": {"Vzz_1e21_V_per_m2": -0.24, "asymmetry": 0.85}, "Se4": {"Vzz_1e21_V_per_m2": 7.43, "asymmetry": 0.13}, "Se5": {"Vzz_1e21_V_per_m2": 7.32, "asymmetry": 0.14}, "Se6": {"Vzz_1e21_V_per_m2": -0.16, "asymmetry": 0.18}, "Se7": {"Vzz_1e21_V_per_m2": -0.21, "asymmetry": 0.51}, "Se8": {"Vzz_1e21_V_per_m2": -0.2, "asymmetry": 0.61}, "Se9": {"Vzz_1e21_V_per_m2": -5.0, "asymmetry": 0.03}, "Se10": {"Vzz_1e21_V_per_m2": -5.1, "asymmetry": 0.02}}}, "ground_state": {"method": "r²SCAN", "program": "dft", "energy_above_hull_meV_per_atom": 9, "magnetic_order": "antiferromagnetic"}, "notes_on_the_results": {"notes": ["By Löwdin's projections, Mn1's d orbitals hold 5.37 electrons, and dxy + dx²−y² − (dxz + dyz)/2 − dz² is −0.01, with z along the axis of Vzz; Mn2's d orbitals hold 5.37 electrons, and dxy + dx²−y² − (dxz + dyz)/2 − dz² is −0.01, with z along the axis of Vzz. These counts move charge from anions to cations, so they compare only between sites with like neighbours, and to about 0.03 electron. A positive imbalance makes Vzz more positive, but uneven p orbitals, which aren't counted, often outweigh it.", "Where the asymmetry is near 1, Vzz's sign and axis say little.", "The remaining notes are on the crystal's structure and ground state.", "In its magnetic order, a distortion shifts atoms by up to 0.01 Å, which is averaged out in the structure that is given.", "Without a U, the gap in r²SCAN of a compound with moments on an open d shell can be several times too narrow."]}, "run_times": {"this_property": ["r²SCAN single point with electric field gradients (40 atoms, 48 k-points, spin-polarised): 3.4 min on 16 vCPUs (AMD EPYC).", "r²SCAN single point (40 atoms, 48 k-points, spin-polarised): 4.0 min on 16 vCPUs (AMD EPYC).", "Together these used 2.0 vCPU-hours."]}}